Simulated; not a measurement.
{"formula": "Li3CoO3", "space_group": "P-1", "property": "band gap", "method": {"name": "HSE06, without phonons or spin–orbit coupling", "program": "dft", "known_error": "In our tests on 44 magnetic insulators of 3d metals, HSE06 missed the measured gap, mostly an edge of absorption, by 0.7 eV on average, and was usually too wide."}, "notes": ["Whether the gap is direct is judged in the zone of the magnetic cell, which is twice as large as the crystal's primitive cell and folds its bands.", "Excitations within a partly filled d shell can absorb light far below this gap.", "The remaining notes are on the crystal's structure and ground state.", "r²SCAN+U can choose the wrong magnetic order, or give one to a crystal that really has none."], "structure": {"cell": {"a": 5.151, "b": 5.267, "c": 5.635, "alpha": 62.54, "beta": 89.42, "gamma": 88.14}, "sites": [["Li", "2i", 0.0491, 0.2563, 0.5003], ["Li", "2i", 0.3776, 0.0048, 0.2939], ["Li", "2i", 0.3994, 0.5213, 0.6905], ["Co", "2i", 0.161, 0.7062, 0.0001], ["O", "2i", 0.2092, 0.3275, 0.0131], ["O", "2i", 0.252, 0.6299, 0.3378], ["O", "2i", 0.2643, 0.9195, 0.6613]], "relaxed_in": "r²SCAN+U (U = 2.3 eV on Co)", "starting_structure": "a calculated one from the Alexandria database"}, "values": {"band_gap_eV": 3.34, "gap_type": "indirect", "least_direct_gap_eV": 3.41, "sizes_of_the_largest_moments_within_atomic_spheres_μB": {"Co": 2.83, "O": 0.32}}, "ground_state": {"method": "r²SCAN+U", "program": "dft", "energy_above_hull_meV_per_atom": 79, "band_gap_eV": 1.99, "magnetic_order": "antiferromagnetic"}, "notes_on_the_results": {"notes": ["The remaining notes are on the crystal's structure and ground state.", "Another structure of this formula, one from the Materials Project in space group P4_2/mnm, lies 20 meV per atom below the crystal."]}, "run_times": {"this_property": ["HSE06 single point with band energies (28 atoms, 36 k-points, bands at 8 k-points, spin-polarised): 80 s on 16 vCPUs (Intel Xeon)."]}}